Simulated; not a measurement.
{"fragment": "Ti", "formula": "Ti", "covered_by": "Ti(Cp)*, 4 in the cell, or 2.2 a nm²", "abbreviations": {"Cp": "cyclopentadienyl, C5H5"}, "face": "C54-TiSi₂(111)", "about": "Part of a network of reactions for the thermal atomic layer deposition of TiSi2 on itself. The slab was cut from the crystal at rev-vdW-DF2's lattice (a = 4.805, b = 8.267, c = 8.541 Å), and is 6.9 Å thick, with its lowest 42% of atoms held and Si outermost. In rev-vdW-DF2 it had the lowest surface energy of 26 endings of 9 low-index faces that aren't polar, each in its smallest cell, at chemical potentials midway between those of the film's equilibria with its two neighbouring solids. In rev-vdW-DF2's tests of this slab with Cl, CO and an adatom, a finer k-mesh than the energies' moved an energy of adsorption by up to 0.01 eV (1.1%), a wider cell (where the site was the same) by 0.006 eV (0.5%), and more held layers by 0.04 eV (3.5%), where the percentages are of those energies' mean size. The film is taken to be this form of the crystal, though it may grow in another, or be amorphous.", "method": "Plane-wave PAW DFT in our DFT code. rev-vdW-DF2 made the structures and vibrations, from starts that learned potentials proposed, and r²SCAN+rVV10, optB88-vdW and RPBE are single points on those structures. optB88-vdW is close kin to rev-vdW-DF2, so their agreement shows little. RPBE has no dispersion, so it binds large fragments too weakly, to the slab and to each other. A star marks what is adsorbed. Energies are electronic, with no zero-point energy unless they say so. PET-MAD ran with D3 dispersion. The slab is Ti32Si64, with its lowest 40 atoms held, in a cell of 1.82 nm² by 25 Å, with a dipole correction. Its k-mesh is 2×2 shifted for structures and 2×2 shifted for energies, which are extrapolated from a Gaussian smearing of 0.2 eV. Each energy had a search for lower electronic states. rev-vdW-DF2's also tested for a magnet, and the other methods have spin only where it found one. In a bond or a structure the slab's atoms are marked (s) and the layer's (l), and z is from the slab's highest atom under the layer alone. Atoms count as bonded within 1.22 times the sum of their covalent radii plus 0.1 Å, and hollows of different stacking aren't told apart. Wavenumbers are with the slab held still, so by the reduced mass the stretch of a bond to one of its atoms is too low, by up to about half where that atom is much the lighter. The layer is held still too, so the stretch of a heavy atom's bond to one of its light atoms can be several times too low. The layer's copies are spectators, and whatever the equation names is added to them. Every structure has that same count, which stay whole on the slab but are arranged anew, and its energy is taken against the layer alone, as its own search arranged it, which needn't be the lowest way. What is added can squeeze the spectators into the rest of a small cell, which can cost more than on a wide face at this coverage. Only a metal atom that is added, bare or in a complex, may bond to spectators, and not if one of its ligands is their like. Any other bond to one counts as another species, and so as another step. Whether such a layer would form, or last at a process's temperature, isn't tested here.", "the_layer_alone_in_rev-vdW-DF2": {"copies_by_their_bonds": {"Ti to 4 Si and 1 Ti": 4}}, "known_errors": ["Against 9 binding energies of H, O and small molecules on Ru, Rh and Ir, derived from measurements, the mean absolute error was 0.33 eV (29% of the mean size) in rev-vdW-DF2, 0.49 (43%) in r²SCAN+rVV10, 0.33 (29%) in optB88-vdW and 0.29 (25%) in RPBE. In rev-vdW-DF2, all of them were too strong. RPBE's error is mostly that of NH₃ and two alkanes, which it binds too weakly or not at all. In rev-vdW-DF2, 7 differences between them of over 0.2 eV (0.61 on average) were 25% off, and 100% had the right sign. So rev-vdW-DF2 missed our pass mark (0.2 eV and 25%, with differences under 50% off and 85% right in sign). Trends between faces are barely tested. No measured case had a halogen, a precursor or a large ligand, or was on Mo or a compound.", "That check is of clean faces. Among spectators only two values were checked, water's binding among O on Ru and CO's barrier to burning among O on Rh (with 0.44 of a layer, against the measured 0.5), and the mean absolute error was 0.18 eV (20% of the mean size) in rev-vdW-DF2, 0.33 (37%) in r²SCAN+rVV10, 0.18 (21%) in optB88-vdW and 0.27 (30%) in RPBE. These are too few for a pass.", "A lower arrangement may exist. A fragment that is no step's reactant has seldom had such a start.", "Of 161 random states and tops on covered faces, a search twice as long from another seed found one lower by over 0.1 eV for 29 (18%), by 1.12 eV at most, and only a higher one for 25. It found one for 1 of the 2 that had none.", "In 14 random cases with no spin in the narrower cells, VASP's r²SCAN+rVV10 gave the saddles' heights over their two ends within 0.008 eV of this program's on average (1.0% of their mean size), and 0.04 eV at worst."], "search": "The learned potential PET-MAD relaxed 64 starts, and then 32 changes to the lowest. Another learned potential relaxed the lowest again. DFT relaxed 4 of the proposed structures.", "reaction": "Ti(solid) → Ti*", "its_energy_eV": {"covered": {"rev-vdW-DF2": 0.11, "r²SCAN+rVV10": -0.13, "optB88-vdW": 0.13, "RPBE": 0.16, "range": "0.29 eV, 219% of their mean size (0.26 eV without RPBE)", "signs": "differ"}, "clean": {"rev-vdW-DF2": -0.23, "r²SCAN+rVV10": -0.38, "optB88-vdW": -0.22, "RPBE": -0.28}}, "rise_from_the_clean_face_eV": {"rev-vdW-DF2": 0.34, "r²SCAN+rVV10": 0.25, "optB88-vdW": 0.35, "RPBE": 0.44, "range": "0.19 eV, 55% of their mean size (0.10 eV without RPBE)", "signs": "agree"}, "in_rev-vdW-DF2": {"bonded": "Ti to 4 Si and 2 Ti", "bonded_on_the_clean_face": "Ti to 4 Si and 2 Ti", "bonds_to_the_slab_Å": {"Ti1–Ti(s)": [2.49, 3.17], "Ti1–Si(s)": [2.55, 2.58, 2.65, 2.67]}, "bader_charge_e": 0.92, "work_function_eV": {"the_layer_alone": 4.11, "with_it": 4.06}, "moment_of_the_cell_μB": 0.77, "wavenumbers_cm-1": "184 197 218", "to_the_nearest_spectators_Å": ["Ti1–H(l) 3.79", "Ti1–Ti(l) 4.77", "Ti1–Ti(l) 4.84"], "structure_Å": "Ti1 0.00 0.00 0.51; Ti(s) -0.09 0.30 -1.97; Ti(s) 1.96 -1.98 -0.99; Si(s) 2.32 0.57 -0.47; Si(s) -2.18 -1.15 -0.48; Si(s) -0.76 2.41 0.15; Si(s) -0.29 -2.62 0.14; H(l) -0.32 2.86 2.98; Ti(l) -4.52 -1.48 0.85; Ti(l) 4.49 1.77 0.85"}, "notes": ["Some of the clean face's values are from a cell of another width."], "doubts": ["Some of these results are doubtful; see the notes after them."], "notes_on_the_results": {"doubts": ["Ti* had the program's warning on its electronic state: cancelled moments."]}, "run_times": ["a search for a fragment's layers with the learned potential PET-MAD (206 atoms): 5,120 s on 16 vCPUs (AMD EPYC).", "anneals by molecular dynamics, and relaxations with a learned potential, and not DFT (140 atoms): 106 s on one shared H100.", "relaxations with a learned potential, and not DFT, 2 runs (140 to 141 atoms): 1 to 2 s each on one shared H100.", "rev-vdW-DF2 relaxation of a slab in our DFT code, 8 runs (140 to 141 atoms): 200 to 3,091 s each on 16 vCPUs (AMD EPYC, Intel Xeon).", "rev-vdW-DF2 single point on a slab in our DFT code, with a search for lower electronic states, 3 runs (140 to 141 atoms): 41 to 329 s each on 16 vCPUs (AMD EPYC).", "a search for a fragment's poses with the learned potential PET-MAD (97 atoms): 130 s on 16 vCPUs (AMD EPYC).", "a search for a fragment's poses among spectators with the learned potential PET-MAD (141 atoms): 620 s on 16 vCPUs (AMD EPYC).", "r²SCAN+rVV10 single point on a slab in our DFT code, with a search for lower electronic states, 2 runs (140 to 141 atoms): 176 to 2,111 s each on 16 vCPUs (AMD EPYC, Intel Xeon).", "optB88-vdW single point on a slab in our DFT code, with a search for lower electronic states, 2 runs (140 to 141 atoms): 63 to 341 s each on 16 vCPUs (AMD EPYC).", "RPBE single point on a slab in our DFT code, with a search for lower electronic states, 2 runs (140 to 141 atoms): 43 to 423 s each on 16 vCPUs (AMD EPYC, Intel Xeon).", "rev-vdW-DF2 force constants of an adsorbate by finite differences in our DFT code (141 atoms): 224 s on 16 vCPUs (AMD EPYC)."]}